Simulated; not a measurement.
{"formula": "NbPd6Ag5", "space_group": "Cmmm", "property": "optical response and colour of a metal", "method": {"name": "r²SCAN", "program": "dft", "known_error": "In our tests on 21 metals, its reflectance near 633 nm missed the measured one by 4 percentage points in the median, but by 19 to 28 in copper, TiN and AuAl₂, and in an earlier test by 38 in VN."}, "notes": ["The spectrum is that of independent particles, without local fields or spin–orbit coupling. The free electrons' damping isn't calculated, but taken as 0.1 eV. The transitions between bands are smeared by 0.1 eV, and their lifetimes, which would smooth peaks and dips, are left out.", "A reflectance is a flat surface's at normal incidence, and the colour is that of its mirror reflection in daylight. They and ε are means over polarisations. The film is free-standing and has that mean ε, and the sunlight is AM1.5G. The sphere is far smaller than the wavelength, and a value for a range is a mean over photon energy.", "r²SCAN puts the filled d bands of Ag too high, so any transitions from them begin too low, in a true metal by some tenths of an eV.", "The lowest plasmon is taken as the first energy at which ε₁ rises through zero with an ε₂ under 2, or under 5 if that zero is sharp."], "structure": {"cell": {"a": 4.094, "b": 12.283, "c": 7.638}, "sites": [["Nb", "2a", 0, 0, 0], ["Pd", "4l", 0, 0.5, 0.234], ["Pd", "8n", 0, 0.1613, 0.2435], ["Ag", "2d", 0, 0, 0.5], ["Ag", "4i", 0, 0.3296, 0], ["Ag", "4j", 0, 0.3342, 0.5]], "relaxed_in": "r²SCAN", "starting_structure": "a guess, made by putting other elements into a known structure and scaling its cell"}, "values": {"unscreened_plasma_energy_of_free_electrons_eV": 4.11, "least_unscreened_plasma_energy_over_polarisations_eV": 3.5, "polarisation_of_plasmon_and_onset": "along a", "lowest_plasmon_eV": null, "interband_onset_eV": null, "reflectance_percent": {"450 nm": 63, "550 nm": 67, "633 nm": 65, "650 nm": 64}, "permittivity_at_633_nm": {"ε1": -4.6, "ε2": 36}, "interband_ε2": {"0.5 eV": 43, "0.75 eV": 34, "1 eV": 35, "1.25 eV": 38, "1.5 eV": 36, "2 eV": 35, "3 eV": 13, "5 eV": 5.1}, "plasmonic_quality_−ε1/ε2_at_633_nm": 0.13, "colour_CIELAB": {"L*": 85, "a*": -3, "b*": 2, "C*": 3}, "sunlight_absorbed_by_an_opaque_piece_percent": 37, "daylight_through_a_10_nm_film_percent": 14, "width_of_hyperbolic_range_eV": 0.0, "absorption_of_a_small_sphere_in_water_um2_per_um3": {"400 to 700 nm": 12, "700 to 1350 nm": 3.7}, "mean_interband_ε2_from_800_to_2500_nm": 36}, "ground_state": {"method": "r²SCAN", "program": "dft", "energy_above_hull_meV_per_atom": 54, "magnetic_order": "none"}, "notes_on_the_results": {"notes": ["The free electrons' plasma energy is 4.11 eV (4.6 along a, 3.5 along b and 4.2 along c). The plasmon is given for light polarised along a, where the crystal conducts best. That polarisation's ε₁ first rises through zero at 0.91 eV, but with an ε₂ of 25 that is too damped to count as a plasmon. That polarisation has no plasmon up to 24 eV. By axis, the lowest plasmons are: none under 8 eV (a zero at 0.91 eV is too damped) along a, 7.75 eV (a zero at 0.61 eV is too damped) along b and none under 8 eV (a zero at 0.73 eV is too damped) along c.", "For light polarised along a, the ε₂ of the transitions between bands is already over 1 at 0.3 eV, the lowest energy that is looked at, so no onset is given.", "At 633 nm, depending on the polarisation, it reflects 64% along a, 64% along b and 67% along c, a contrast of 3 points.", "The absorption of a small sphere of it in water has no strong, clear peak between 0.5 and 5 eV, but rises to 103 μm² per μm³ by 5 eV. The sphere's plasmon needs ε₁ near −3.5 and a small ε₂.", "From 1.49 eV to 1.89 eV, ε₁ is negative for one polarisation and positive for another, and that is the widest of several such stretches. But to count as hyperbolic it has to be larger in size than ε₂ in both, and no such range is 0.05 eV wide. Within that stretch it comes nearest at 1.64 eV, where ε is 1.8 + 37i along a, −5.3 + 35i along b and 14 + 31i along c."]}, "run_times": {"this_property": ["r²SCAN single point with independent-particle optics (12 atoms, 324 k-points, 203 bands, k·p interpolation between the k-points): 6.2 min on 4 vCPUs (Intel Xeon)."]}}